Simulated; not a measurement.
{"conductor": "Ru (hcp)", "grain_boundary": "asymmetric 22° boundary (10 -9 -1 7)/(5 -11 6 7)", "guest": "C", "series": ["One C atom in each repeat of the asymmetric 22° boundary (10 -9 -1 7)/(5 -11 6 7) of Ru (hcp)"], "method_of_the_energies": "Plane-wave PAW DFT in our DFT code, at 0 K, without vibrations or spin–orbit coupling. The periodic cell has 272 atoms, and two boundaries about 16 Å apart, which an inversion makes alike. r²SCAN relaxed its atoms (to 0.015 eV/Å, on a coarser mesh, and without the program's test for saddles) and its third vector. The energies are single points on a mesh of 18 k-points in the whole zone, in a single layer along the normal, with a Gaussian smearing of 0.15 eV extrapolated to none, and with the search for lower electronic states on. Those in PBEsol and RPBE are on r²SCAN's structures, scaled evenly to each method's own bulk volume. The plane waves fade out smoothly around 540 eV in r²SCAN, 510 eV in PBEsol and 510 eV in RPBE. The segregation energy is the cost of moving the guest to the boundary from the perfect crystal, so a negative one favours the boundary. In the perfect crystal the guest has the lowest of 3 forms that r²SCAN relaxed, in holes that a learned potential proposed or in an atom's place. That cell is fixed, and has 144 sites and 66 k-points. Any of the host's atoms that are gained or lost count at the bulk's energy. The clean boundary has the same cutoffs and k-points.", "method_of_the_resistance": "Landauer transmission at zero bias between two semi-infinite perfect crystals, from plane-wave PAW DFT in our DFT code, in r²SCAN, PBEsol and LAK (the meta-GGA of Lebeda, Aschebrock and Kümmel), all on one structure. The junction's potential comes from a slab of 400 atoms, with about 15 Å or more of each crystal, k-points that span 38 Å or more, a Gaussian smearing of 0.1 eV and no search for lower electronic states. Each crystal's potential comes from a bulk run of its own. The plane waves fade out smoothly around 540 eV in r²SCAN, 510 eV in PBEsol and 570 eV in LAK. The conductance per area, G, is averaged over the electrons' energies at 300 K, with the atoms at rest, and is summed over 50 inequivalent k-points in r²SCAN, on a fixed mesh of 12×8. With G₁ and G₂ the perfect crystals' ballistic conductances, the specific resistance is 1/G − (1/G₁ + 1/G₂)/2, a formula that takes the arriving electrons' directions to be randomised. 1 fΩ m² is 10⁻¹⁵ Ω m². The junction is one boundary of the periodic cell, cut midway to the next on each side, and not relaxed again. The program's second, refined self-consistent run was left out.", "structure_found_by": "The clean boundary is the lowest that r²SCAN relaxed after a search on learned potentials. The learned potential PET-MAD relaxed one C atom in each of 159 of the boundary's holes, which gave 101 unlike sites that lie within 4 Å of its plane and beside a disturbed atom. This series takes that potential's three lowest, and others spread evenly over its ranks. This one was number 96 from the lowest, and r²SCAN relaxed it, with no annealing. The guests repeat with the cell.", "tests": "For three lone O and C atoms at such boundaries in Ru and Cu, finer meshes at the boundary changed the segregation energy by at most 0.025 eV (2.5%). A finer sum over k-points, with 15 Å of each crystal in place of 11, changed the added resistance by at most 3% of itself. Thicker grains weren't tested with a guest. Without one, grains about 1.7 times as thick changed the resistance by 7% in MoSi2, by 4% in Cu and by under 2% in seven other conductors. On 15 ordered grain boundaries in 11 conductors, 25 Å of each crystal in the slab changed the resistance by at most 0.5%. As a second code, SIESTA with TBtrans repeated 21 of our smaller general boundaries and faults in PBEsol, on the same structures and by the same formula. Of those, 9 had guests, and all were drawn at random. Our DFT code's whole resistance differed from SIESTA's by a median 0.9%, and by at most 19%.", "lab_check": "We found no usable measurement of what a known amount of an impurity adds to a boundary's resistance. On elemental metals' clean boundaries this method missed its lab check, as in earlier studies, since real polycrystals resisted up to several times as much. These energies haven't been compared with measurements.", "geometry": {"chosen": "At random, from the boundaries with unlike planes on the two sides that fit a small periodic cell, are turned by over 15° and lie over 10° from a symmetric one. It stands for a general boundary, but isn't a draw from a real film's.", "lower grain": {"plane": "(10 -9 -1 7)", "along_x": "[-1 -4 5 -3]"}, "upper grain": {"plane": "(5 -11 6 7)", "along_x": "[-4 -1 5 -3]"}, "disorientation_deg": 22, "that_smallest_equivalent_rotation's_axis_from_the_boundary's_normal_deg": 68, "largest_strain_of_either_grain_in_the_plane_percent": 0.0, "r²SCAN_lattice_constants_A": [2.704, 2.704, 4.262]}, "guests_per_nm2": 0.84, "segregation_energy_eV": {"r²SCAN": 0.46, "PBEsol": 0.55, "RPBE": 0.48}, "resistance": {"r²SCAN": {"specific_resistance_fOhm_m2": 0.716, "conductance_per_fOhm_m2": 0.7435, "perfect_crystal's_ballistic_conductance_per_fOhm_m2": {"lower grain": 1.57, "upper grain": 1.61}, "percent_of_channels_reflected": {"lower grain": 52.7, "upper grain": 53.8}, "percent_that_must_reflect_for_want_of_a_channel_at_the_same_wavevector_of_this_cell": {"lower grain": 2.0, "upper grain": 4.0}, "change_in_the_resistance_on_every_other_k_point_percent": 0.5}, "PBEsol": {"specific_resistance_fOhm_m2": 0.722, "conductance_per_fOhm_m2": 0.7382, "perfect_crystal's_ballistic_conductance_per_fOhm_m2": {"lower grain": 1.56, "upper grain": 1.6}, "percent_of_channels_reflected": {"lower grain": 52.7, "upper grain": 53.9}, "percent_that_must_reflect_for_want_of_a_channel_at_the_same_wavevector_of_this_cell": {"lower grain": 2.0, "upper grain": 5.0}, "change_in_the_resistance_on_every_other_k_point_percent": 0.5}, "LAK": {"specific_resistance_fOhm_m2": 0.718, "conductance_per_fOhm_m2": 0.7431, "perfect_crystal's_ballistic_conductance_per_fOhm_m2": {"lower grain": 1.57, "upper grain": 1.61}, "percent_of_channels_reflected": {"lower grain": 52.8, "upper grain": 53.9}, "percent_that_must_reflect_for_want_of_a_channel_at_the_same_wavevector_of_this_cell": {"lower grain": 2.0, "upper grain": 4.0}, "change_in_the_resistance_on_every_other_k_point_percent": 0.7}}, "its_range_across_methods_as_percent_of_their_mean": 0.9, "resistivity_that_one_such_boundary_across_a_line_every_10_nm_would_add_uOhm_cm": {"r²SCAN": 7.16, "PBEsol": 7.22, "LAK": 7.18}, "the_clean_boundary": {"r²SCAN_energy_J_m2": 2.03, "specific_resistance_fOhm_m2": {"r²SCAN": 0.662, "PBEsol": 0.668, "LAK": 0.664}}, "added_resistance": {"fOhm_m2": {"r²SCAN": 0.054, "PBEsol": 0.054, "LAK": 0.054}, "as_percent_of_the_clean": {"r²SCAN": 8.1, "PBEsol": 8.1, "LAK": 8.1}, "agreement": "Every method has the resistance rise.", "fOhm_m2_on_every_other_k_point": {"r²SCAN": 0.059, "PBEsol": 0.06, "LAK": 0.059}}, "the_boundary": {"about": "In r²SCAN, against the perfect crystal with as many atoms. An atom is disturbed if its dozen or so nearest neighbours lie, as a root mean square, over 0.26 Å from their places on either side. Those counts, the distances and the holes are of the host's atoms alone. A guest's neighbours reach to 1.25 times its shortest bond to another element, allowing for the atoms' sizes.", "guests": [{"height_over_the_boundary's_plane_A": 3.7, "neighbours_A": [["Ru", 1.86], ["Ru", 1.95], ["Ru", 1.97], ["Ru", 2.03], ["Ru", 2.31]], "Voronoi_volume_A3": 9.6, "Bader_charge_e": -0.73}], "the_guest_in_the_bulk": {"sort": "an added atom", "neighbours_A": [["Ru", 2.0], ["Ru", 2.0], ["Ru", 2.0], ["Ru", 2.0], ["Ru", 2.0], ["Ru", 2.0]], "Voronoi_volume_A3": 8.0, "Bader_charge_e": -0.9}, "farthest_that_a_host_atom_moved_A": 0.67, "with_the_guests": {"repeat's_area_A2": 118.5, "excess_volume_A3_per_A2": 0.33, "disturbed_atoms_per_nm2": 37.1, "thickness_of_their_layer_A": 8.2, "change_in_pairs_within_3.24_A_per_nm2": {"Ru–Ru": -15.2}, "shortest_distances_A": {"Ru–Ru": {"here": 2.37, "in_the_bulk": 2.64}}, "roomiest_hole's_distance_to_its_atoms_A": {"here": 2.12, "in_the_bulk": 1.89}}, "clean": {"repeat's_area_A2": 118.5, "excess_volume_A3_per_A2": 0.27, "disturbed_atoms_per_nm2": 32.1, "thickness_of_their_layer_A": 5.0, "change_in_pairs_within_3.24_A_per_nm2": {"Ru–Ru": -13.5}, "shortest_distances_A": {"Ru–Ru": {"here": 2.38, "in_the_bulk": 2.64}}, "roomiest_hole's_distance_to_its_atoms_A": {"here": 2.12, "in_the_bulk": 1.89}}}, "structure": {"repeat_in_the_plane_A": [[8.3278, 0.0, 0.0], [3.4715, 14.2352, 0.0]], "lower_crystal": {"fills_the_heights_below_A": 0.0, "vectors_A": [[-8.3278, 0.0, 0.0], [-3.4715, -14.2352, 0.0], [-2.1951, 1.5626, 0.2277]], "atoms_A": [["Ru", 7.104, 7.653, -0.095], ["Ru", 6.452, 6.411, 2.144]]}, "atoms_between_A": [["Ru", 4.684, 6.59, 0.103], ["Ru", 4.903, 9.227, 0.148], ["Ru", 2.499, 8.152, 0.327], ["Ru", 2.724, 10.799, 0.385], ["Ru", 8.653, 9.707, 0.545], ["Ru", 8.859, 12.344, 0.577], ["Ru", 6.449, 11.28, 0.788], ["Ru", 6.65, 13.903, 0.829], ["Ru", 0.971, 1.229, 1.042], ["Ru", 4.24, 12.848, 1.049], ["Ru", 6.915, 0.156, 1.213], ["Ru", 7.124, 2.787, 1.26], ["Ru", 4.901, 4.344, 1.461], ["Ru", 4.723, 1.711, 1.464], ["Ru", 2.489, 3.28, 1.69], ["Ru", 2.72, 5.928, 1.741], ["Ru", 8.642, 4.852, 1.923], ["Ru", 8.855, 7.503, 1.962], ["Ru", 6.438, 6.407, 2.095], ["Ru", 6.676, 9.031, 2.153], ["Ru", 4.269, 7.974, 2.38], ["Ru", 4.48, 10.623, 2.452], ["Ru", 10.396, 9.556, 2.638], ["Ru", 10.61, 12.196, 2.698], ["Ru", 8.22, 11.063, 2.792], ["Ru", 8.443, 13.725, 2.84], ["Ru", 6.017, 12.668, 3.075], ["Ru", 2.718, 1.057, 3.105], ["Ru", 0.331, -0.011, 3.367], ["Ru", 8.886, 2.612, 3.376], ["Ru", 6.632, 4.193, 3.452], ["Ru", 6.48, 1.518, 3.52], ["Ru", 4.246, 3.102, 3.688], ["Ru", 4.495, 5.703, 3.738], ["Ru", 2.097, 4.675, 3.981], ["Ru", 2.271, 7.336, 4.017], ["Ru", 8.158, 6.253, 4.144], ["Ru", 8.414, 8.882, 4.272], ["Ru", 6.026, 7.733, 4.345], ["Ru", 6.239, 10.388, 4.365], ["Ru", 3.817, 9.39, 4.667], ["Ru", 4.057, 12.028, 4.761], ["Ru", 7.822, 12.419, 4.94], ["Ru", 9.994, 10.976, 4.974], ["Ru", 4.466, 0.845, 5.072], ["Ru", 10.209, 13.601, 5.154], ["Ru", 2.271, 2.399, 5.378], ["Ru", 5.565, 14.059, 5.384], ["Ru", 8.353, 4.057, 5.456], ["Ru", 6.066, 2.914, 5.603], ["Ru", 4.014, 7.091, 5.909], ["Ru", 3.849, 4.378, 5.967], ["Ru", 6.218, 5.487, 6.091], ["Ru", 8.277, 1.382, 6.129], ["Ru", 9.73, 6.259, 6.196], ["Ru", 10.213, 8.842, 6.378], ["Ru", 5.711, 9.051, 6.505], ["Ru", 5.955, 11.724, 6.592], ["Ru", 7.796, 7.943, 6.75], ["Ru", 3.516, 10.831, 7.016], ["Ru", 7.921, 13.5, 7.099], ["Ru", 8.406, 10.88, 7.161], ["Ru", 1.564, 4.028, 7.322], ["Ru", 4.055, 13.376, 7.388], ["Ru", 5.033, 1.746, 7.464], ["Ru", 7.197, 3.382, 7.829], ["Ru", 2.49, 0.968, 7.829], ["Ru", 3.324, 5.801, 7.947], ["Ru", 3.854, 8.434, 8.134], ["Ru", 10.07, 12.587, 8.149], ["Ru", 7.882, 5.824, 8.195], ["Ru", 3.495, 3.299, 8.61], ["Ru", 9.801, 7.493, 8.634], ["Ru", 7.29, 0.913, 8.651], ["Ru", 5.725, 10.207, 8.671], ["Ru", 5.503, 5.062, 8.886], ["Ru", 6.348, 12.748, 8.964], ["Ru", 10.441, 10.125, 9.024], ["Ru", 8.11, 9.261, 9.142], ["Ru", 0.974, 2.59, 9.298], ["Ru", 6.04, 7.61, 9.319], ["Ru", 4.904, 0.101, 9.512], ["Ru", 3.967, 11.852, 9.634], ["Ru", 1.623, 5.142, 9.735], ["Ru", 5.632, 2.638, 9.918], ["Ru", 1.175, 0.134, 10.026], ["Ru", 3.597, 6.854, 10.207], ["Ru", 8.545, 11.785, 10.217], ["Ru", 7.572, 4.305, 10.382], ["Ru", 4.185, 9.373, 10.568], ["Ru", 3.179, 1.781, 10.631], ["Ru", 8.175, 6.832, 10.688], ["Ru", 10.527, 13.509, 10.743], ["C", 7.505, 9.81, 10.811], ["Ru", 3.842, 4.316, 11.003], ["Ru", 6.08, 11.143, 11.066], ["Ru", 10.105, 8.534, 11.205], ["Ru", 7.745, 1.81, 11.232], ["Ru", 5.802, 6.04, 11.439], ["Ru", 6.83, 13.587, 11.481], ["Ru", 10.782, 11.057, 11.639], ["Ru", 1.409, 3.51, 11.737], ["Ru", 6.384, 8.515, 11.893], ["Ru", 5.342, 1.014, 11.986], ["Ru", 2.045, 6.057, 12.169], ["Ru", 4.384, 12.788, 12.188], ["Ru", 6.004, 3.558, 12.383], ["Ru", 8.413, 10.261, 12.473], ["Ru", 1.602, 1.028, 12.605], ["Ru", 3.978, 7.762, 12.655], ["Ru", 9.024, 12.769, 12.803], ["Ru", 7.965, 5.245, 12.867], ["Ru", 4.621, 10.289, 13.075], ["Ru", 3.591, 2.736, 13.094], ["Ru", 8.606, 7.752, 13.271], ["Ru", 7.526, 0.223, 13.318], ["Ru", 4.239, 5.264, 13.51], ["Ru", 6.606, 11.978, 13.575], ["Ru", 8.188, 2.759, 13.739], ["Ru", 10.562, 9.453, 13.762], ["Ru", 3.807, 0.256, 13.986], ["Ru", 6.202, 6.949, 14.001], ["Ru", 11.213, 11.979, 14.19], ["Ru", 1.829, 4.452, 14.243], ["Ru", 6.836, 9.477, 14.434], ["Ru", 5.782, 1.951, 14.464], ["Ru", 2.466, 6.987, 14.659], ["Ru", 4.865, 13.674, 14.692], ["Ru", 6.432, 4.481, 14.878], ["Ru", 8.808, 11.188, 14.942], ["Ru", 2.05, 1.971, 15.107], ["Ru", 4.432, 8.666, 15.153], ["Ru", 9.466, 13.706, 15.328], ["Ru", 8.391, 6.162, 15.373], ["Ru", 5.085, 11.191, 15.573], ["Ru", 4.025, 3.661, 15.612]], "upper_crystal": {"fills_the_heights_above_A": 15.697, "vectors_A": [[-8.3278, 0.0, 0.0], [-3.4715, -14.2352, 0.0], [-4.3766, -2.5046, 0.2277]], "atoms_A": [["Ru", 10.571, 9.461, 13.781], ["Ru", 9.041, 8.69, 15.792]]}}, "run_times": ["relaxations of the guest in the boundary's holes, on the learned potential PET-MAD (272 atoms): 782 s on 32 vCPUs (Intel Xeon).", "r²SCAN relaxation of the boundary with its guest, in our DFT code (272 atoms): 23 s on one H200.", "r²SCAN single points of the grains' perfect crystals, in our DFT code, 2 runs (2 atoms): 7 to 12 s each on one H200.", "r²SCAN relaxation of the clean boundary, in our DFT code (270 atoms): 11 s on one H200.", "relaxations of the guest in the perfect crystal's holes, on the learned potential PET-MAD (145 atoms): 63 s on 16 vCPUs (Intel Xeon).", "r²SCAN relaxation of the guest in the perfect crystal, in our DFT code, 3 runs (144 to 145 atoms): 190 to 307 s each on 16 vCPUs (AMD EPYC).", "r²SCAN single point of the perfect supercell, in our DFT code (144 atoms): 56 s on 16 vCPUs (AMD EPYC).", "r²SCAN single point of the guest in the perfect crystal, in our DFT code (145 atoms): 96 s on one H200.", "r²SCAN single point of the perfect supercell, in our DFT code (144 atoms): 72 s on one H200.", "PBEsol relaxation of the bulk, in our DFT code (2 atoms): 8 s on 16 vCPUs (AMD EPYC).", "PBEsol single point of the guest in the perfect crystal, in our DFT code (145 atoms): 54 s on one H200.", "PBEsol single point of the perfect supercell, in our DFT code (144 atoms): 40 s on one H200.", "RPBE relaxation of the bulk, in our DFT code (2 atoms): 9 s on 16 vCPUs (AMD EPYC).", "RPBE single point of the guest in the perfect crystal, in our DFT code (145 atoms): 67 s on one H200.", "RPBE single point of the perfect supercell, in our DFT code (144 atoms): 44 s on one H200.", "r²SCAN single point of the bicrystal with its guests, in our DFT code (272 atoms): 228 s on one H200.", "PBEsol single point of the bicrystal with its guests, in our DFT code (272 atoms): 91 s on one H200.", "PBEsol single points of the grains' perfect crystals, in our DFT code (2 atoms): 11 s on one H200.", "RPBE single point of the bicrystal with its guests, in our DFT code (272 atoms): 96 s on one H200.", "RPBE single points of the grains' perfect crystals, in our DFT code (2 atoms): 26 s on one H200.", "r²SCAN single point of the bicrystal, in our DFT code (270 atoms): 165 s on one H200.", "PBEsol single point of the bicrystal, in our DFT code (270 atoms): 92 s on one H200.", "RPBE single point of the bicrystal, in our DFT code (270 atoms): 92 s on one H200.", "r²SCAN transmission in our DFT code, 2 runs (399 to 400 atoms): 454 to 459 s each on one H200.", "PBEsol transmission in our DFT code, 2 runs (399 to 400 atoms): 405 to 415 s each on one H200.", "LAK transmission in our DFT code, 2 runs (399 to 400 atoms): 505 to 567 s each on one H200.", "r²SCAN relaxation of the boundary with its guests taken out again, in our DFT code (270 atoms): 24 s on one H200."]}